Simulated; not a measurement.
{"formula": "CsNi2F6", "space_group": "Fd-3m", "property": "band gap", "method": {"name": "HSE06, without phonons or spin–orbit coupling", "program": "dft", "known_error": "In our tests HSE06 and r²SCAN disagreed on which magnets are half-metals, as on Co₂MnSi and Co₂FeSi, and we have no test of one spin's gap against measurement."}, "notes": ["Those differ slightly, which adds to the error of any difference between the runs, and can by itself fail a check.", "HSE06 exaggerates a metal's splitting of the spins, and can make a half-metal of one that really has no such gap, or no moments.", "The calculation keeps the crystal's symmetry, so it could miss a gap that needs orbitals or charges to order, or atoms to pair.", "The remaining notes are on the crystal's structure and ground state.", "r²SCAN+U can choose the wrong magnetic order, or give one to a crystal that really has none."], "caution": "The crystal's structure or ground state is in some doubt; see the notes after the results.", "structure": {"origin_choice": 2, "cell": {"a": 10.156}, "sites": [["Cs", "8a", 0.125, 0.125, 0.125], ["Ni", "16d", 0.5, 0.5, 0.5], ["F", "48f", 0.4319, 0.125, 0.125]], "relaxed_in": "r²SCAN+U (U = 2.4 eV on Ni)", "starting_structure": "a calculated one from the Materials Project"}, "values": {"band_gap_eV": 0.0, "gap_of_one_spin_eV": 5.5, "sizes_of_the_largest_moments_within_atomic_spheres_μB": {"Ni": 1.44}}, "ground_state": {"method": "r²SCAN+U", "program": "dft", "energy_above_hull_meV_per_atom": 0, "band_gap_eV": 0.0, "magnetic_order": "ferromagnetic"}, "notes_on_the_results": {"notes": ["It is a half-metal in HSE06: the minority spin has a gap of 5.50 eV, with the Fermi level about 1.2 eV above the gap's lower edge.", "In r²SCAN+U it is a half-metal too.", "The remaining notes are on the crystal's structure and ground state.", "The crystal's relaxation began in space group Imma with 18 atoms in the primitive cell, and ended within 0.03 Å of the higher symmetry of space group Fd-3m.", "The crystal comes out as a metal with its U, which suits insulators: a U favours moments, and an order of charges or orbitals that would open a gap can be missed."]}, "run_times": {"this_property": ["HSE06 single point with band energies, 2 runs (18 atoms, 4×4×4 k-mesh, bands at 3 k-points, spin-polarised): 8.4 to 9.2 min each on 16 vCPUs (AMD EPYC).", "PBEsol+U single point, 5 runs (18 atoms, 2×2×2 k-mesh, spin-polarised): 9 to 36 s each on 4 vCPUs (AMD EPYC), summing to 1.7 min.", "PBEsol+U search for the lowest filling of the orbitals (18 atoms, 2×2×2 k-mesh, spin-polarised, light settings): 18 s on 4 vCPUs (AMD EPYC).", "PBEsol+U single point (18 atoms, 2×2×2 k-mesh, spin-polarised): 17 s on 4 vCPUs (AMD EPYC).", "Together these used 4.9 vCPU-hours."]}}